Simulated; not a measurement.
{"title": "Selective deposition: binding and first reactions of PCl₃ [phosphorus trichloride] on Ge(100)-(2×1), with one H on each dimer atom", "notation": "A star marks what is bound to the surface.", "series": [{"series": "Selective deposition: PCl₃ [phosphorus trichloride] on each surface", "what_changes": "the surface"}, {"series": "Selective deposition: each precursor on Ge(100)-(2×1), with one H on each dimer atom", "what_changes": "the precursor"}], "method": {"slab": "The slab was cut from the bulk crystal, with 7 atomic layers and an H-capped back. The lowest 2 layers and their H are held. For this record DFT relaxed all but the 32 held atoms of the slab's 80 (Ge₅₆H₂₄), in a periodic cell of 11.31 by 11.31 Å at 90° (1.28 nm²) that is 27.5 Å high.", "dft": "Plane-wave PAW DFT, with a cutoff of 510 eV (around which the plane waves fade out), a 2×2 mesh of k-points shifted from Γ by 0.5 and 0.5 of a step, Gaussian smearing of 0.01 eV and a dipole correction. Each gas is one molecule in a box, at the same cutoff. Structures were converged on r²SCAN+rVV10's own forces, to 0.03 eV/Å unless a doubt says otherwise, by our optimiser, in which a learned potential only chooses the next point. Each energy is then a single point with a search for lower electronic states, magnetic ones included. The values in HSE06-D3(BJ), optB88-vdW, rev-vdW-DF2 and ωB97M-V are such single points on r²SCAN+rVV10's structures, and not those methods' own minima or saddles. ωB97M-V was run only where r²SCAN+rVV10 gives the slab a gap of over 1.2 eV in all the states concerned.", "search_for_poses": "Poses of the whole molecule were proposed by the learned potential PET-MAD-S 1.6.0 and another learned potential, from 208 starts and by brief heating. DFT relaxed 6 of the lowest. The bound state is the lowest that stayed whole, of those and of the reactions' own starts, and a lower one may exist.", "search_for_reactions": "The sorts of reaction were chosen by rule, from the molecule's groups and the face's sites. Each was searched with the potential PET-MAD (PET-MAD-S 1.6, learned from r²SCAN without spin), with D3(BJ) added, from many docked starts at a few sites of each kind and from the lowest poses, by climbing from half-made bonds and by driving them. A second search with a learned potential proposed further paths. DFT followed the likeliest paths of the likeliest sorts, going by their tops and by how firmly their products are held. A product is its own path's, and a lower one may lie at another site. A saddle has a negative curvature in DFT, and was followed down on both sides. No barrier was searched for between the gas, the bound state and a path's own start. A lower path, or another reaction altogether, may exist.", "warnings": "The optimiser's points go through the program's interface for dynamics, which can warn of a trajectory's energy whenever the search jumps to an unrelated structure. A real change of electronic state at a given structure shows against its single point, and is then listed as a doubt.", "states": "All of these are r²SCAN+rVV10's, unless a key names another method. An atom's number is its place in the cell, and a bonded neighbour is any atom within about 1.3 times the sum of the covalent radii, which at a saddle can be a mere contact. Energies count from the surface before the step, with any arriving gas far away. An imaginary wavenumber is from DFT's curvature along a direction that the optimiser's model gave, so its size is a lower limit. Bader's charges are left out where their basins were doubtful, and on a slab with covalent bonds between like atoms, where their signs can mislead. Löwdin's are on another scale, and are too positive by the electrons that their orbitals miss, as their mean shows. Atoms' moments are Hirshfeld's. A slab's gap and edges are those of the whole thin slab at its k-points, surface states and underside included, so they aren't the material's own. Those points omit Γ, so they can overstate even the slab's gap, and serve only to compare states. Where a molecule has no bound empty level, its LUMO is a state of its box. The dipole is the whole cell's, and is positive where its positive end is on top. Lists of vibrations hold the other atoms still, and so can give a smaller imaginary one. Positions are those of the molecule and the atoms that hold it, with the vacuum along +z."}, "known_errors": ["This method's transition states missed our check against measurements: r²SCAN+rVV10 put 18 of 19, mostly of small molecules on silicon and metals, lower against the gas than experiments do, and was off by 0.38 eV on average (76% of their mean size, or 3.7 decades in a rate at 250 °C), and rev-vdW-DF2 by 0.30 eV (59%). A second check judged r²SCAN+rVV10's mean errors by pass marks that we fixed beforehand. Its measurements are mostly of small molecules, and its desorptions mostly of weakly bound ones, near 200 K. The 55 free-energy barriers to desorption from metals were 22% off, mostly too high, which passes, but is no better than guessing one value for all (rev-vdW-DF2 was 30% off, mostly too low, and misses). Without Au and Ag r²SCAN+rVV10's error is 32%, which would miss. The 31 on bare oxides and graphite were 18% off, which passes (rev-vdW-DF2 was 29% off, and misses). The 20 prefactors of desorption were 1.5 decades off, mostly too high, which only just passes, but is no better than guessing one value for all. The 16 free-energy barriers to a first reaction on metals were 26% off, mostly too low, which misses (rev-vdW-DF2 was 26% off, mostly too low, and misses). The 14 free-energy barriers to a layer's decomposition on metals were 51% off, mostly too high, which misses, and is no better than guessing one value for all (rev-vdW-DF2 was 50% off, and misses). The worst was four times too high, in a perfect layer that left its fragments no free site, and 3 more layers gave no value. The 10 chances that a precursor reacts at a collision were 4.2 decades off, too high in 8, which misses, and is no better than guessing one value for all (rev-vdW-DF2 was 4.0 decades off, too high in 8, and misses). About half of those references are our estimates from the dose that saturates a face, whereas the calculation is for its best site. The 12 chances that H₂ or CH₄ reacts at a collision with a metal were 1.6 decades off, too high in 12, which passes (rev-vdW-DF2 was 1.0 decades off, too high in 10, and passes). The 43 full layers' densities were 27% off, which misses. On metals the outcome was right for 42 of 43 molecules that react on heating, and 18 of 27 that leave whole, which misses. Another 5 of its slowest cases hadn't ended. No rate was checked for a precursor of Mo, Ru or Hf, on a native oxide, or for any precursor on a layer.", "In r²SCAN+rVV10, 39 bound states moved by 0.02 eV on average (1% of the binding), and by 0.2 eV at most. The tops of 34 fastest reactions moved by 0.11 eV (11% of the barrier): four were lower by 0.1 to 0.5 eV, and three were higher, the worst by 0.8 and 1.2 eV. Once a slower reaction's top fell by 0.5 eV, which made it the fastest. Both searches share their potentials and their rules for sites, so they can miss the same path.", "Outside the rates, energies are electronic ones, extrapolated to no smearing, with no zero-point, thermal or entropy terms and no spin–orbit coupling. They hold for this slab and coverage, and the slab's size wasn't varied for this case.", "The face is one ideal slab, without steps, defects or impurities other than any that its description names, and it carries one such molecule in each cell.", "These are calculated steps on ideal slabs, and no forecast of whether or where a film grows, even where the methods agree. A rule that we built on such steps called 22 of 50 published cases of selective deposition rightly (44%), where always saying “no selectivity” gets 25.", "Our H-terminated Ge(100) is taken to keep all its H, but a dimer's loss of H₂ costs only 1.3 eV on average in r²SCAN+rVV10. So a hot face has some bare dimers, whose reactions are left out, and can outweigh those that are given."], "binding": {"value": {"quantity": "adsorption energy, which is negative where it binds. With its sign turned it's the barrier to desorption, if none lies in the way of adsorption", "eV": {"r²SCAN+rVV10": -0.34, "HSE06-D3(BJ)": -0.47, "optB88-vdW": -0.41, "rev-vdW-DF2": -0.28, "ωB97M-V": -0.42}, "agreement": "The slab's 5 methods with dispersion agree on the sign, and span 0.19 eV, or 56% of r²SCAN+rVV10's value."}, "relaxed_poses_above_the_lowest_in_r²SCAN+rVV10_eV": "0.00 (it reacted), 0.39, 0.39, 0.39, 0.41, 0.41. These are the relaxations' own energies, before any search for a lower magnetic state.", "held_by": "no bond or hydrogen bond, going by distances", "shortest_distances_Å": {"its P to the face's H": 2.54}, "states": {"the surface alone": {"bonded_neighbours_Å": {"H73": "Ge49 1.54", "H78": "Ge54 1.54"}, "loewdin_charges_e": {"H73": -0.02, "H78": -0.02, "mean of all atoms": 0.03}, "gap_eV": {"r²SCAN+rVV10": 1.39, "HSE06-D3(BJ)": 1.79}, "band_edges_from_the_vacuum_eV": {"r²SCAN+rVV10": {"highest_filled": -4.93, "lowest_empty": -3.54}, "HSE06-D3(BJ)": {"highest_filled": -5.11, "lowest_empty": -3.32}}, "dipole_e_Å": -0.01}, "the free molecule": {"bonded_neighbours_Å": {"P81": "Cl83 2.06, Cl84 2.06, Cl82 2.06", "Cl82": "P81 2.06", "Cl83": "P81 2.06"}, "loewdin_charges_e": {"P81": 0.76, "Cl82": -0.16, "Cl83": -0.16, "mean of all atoms": 0.07}, "homo_lumo_gap_eV": {"r²SCAN+rVV10": 5.21, "HSE06-D3(BJ)": 6.04}}, "the bound molecule": {"bonded_neighbours_Å": {"H73": "Ge49 1.54", "H78": "Ge54 1.53", "P81": "Cl84 2.06, Cl82 2.07, Cl83 2.07", "Cl82": "P81 2.07", "Cl83": "P81 2.07"}, "loewdin_charges_e": {"H73": -0.06, "H78": -0.03, "P81": 0.75, "Cl82": -0.15, "Cl83": -0.15, "mean of all atoms": 0.03}, "gap_eV": {"r²SCAN+rVV10": 1.39, "HSE06-D3(BJ)": 1.79}, "dipole_e_Å": 0.02}}, "vibrations": {"method": "r²SCAN+rVV10, harmonic, with imaginary wavenumbers written as negative", "moving_atoms": "Cl3P", "zero_point_energy_less_the_reactants_eV": 0.01, "wavenumbers_per_cm": [487, 474, 465, 252, 187, 181, 74, 72, 55, 32, 19, 18]}, "positions_Å": "Ge49 6.24 5.08 15.24; Ge54 2.25 9.06 15.26; H73 5.93 5.38 16.73; H78 2.56 8.76 16.73; P81 4.64 6.68 18.48; Cl82 3.09 5.95 17.32; Cl83 5.37 8.23 17.32; Cl84 3.56 7.77 19.86"}, "reactions": [{"sort": "a swap of its Cl for the hydrogen of the face's Ge–H", "equation": "Ge–H* + PCl₃ → Ge–Cl* + PHCl₂", "reacting_bonds": {"where_the_path's_search_began": "at a GeH bonded to three Ge", "bonds_to_form": ["Ge50–Cl83", "P81–H74"], "bonds_to_break": ["Ge50–H74"], "bonds_free_to_break_or_stay": ["P81–Cl83"]}, "outcome": "Two saddles were found on the path.", "values": [{"quantity": "barrier, from the bound molecule to the highest saddle", "eV": {"r²SCAN+rVV10": 1.14, "HSE06-D3(BJ)": 1.23, "optB88-vdW": 0.97, "rev-vdW-DF2": 0.98}, "agreement": "The slab's 4 methods with dispersion span 0.26 eV, or 23% of r²SCAN+rVV10's value."}, {"quantity": "energy of the highest saddle, from the reactants apart", "eV": {"r²SCAN+rVV10": 0.81, "HSE06-D3(BJ)": 0.75, "optB88-vdW": 0.56, "rev-vdW-DF2": 0.7}, "agreement": "The slab's 4 methods with dispersion agree on the sign, and span 0.25 eV, or 31% of r²SCAN+rVV10's value."}, {"quantity": "reaction energy with all the products on the surface, from the reactants apart", "eV": {"r²SCAN+rVV10": -0.75, "HSE06-D3(BJ)": -0.93, "optB88-vdW": -0.85, "rev-vdW-DF2": -0.7}, "agreement": "The slab's 4 methods with dispersion agree on the sign, and span 0.23 eV, or 31% of r²SCAN+rVV10's value."}, {"quantity": "reaction energy with the by-product in the gas, from the reactants apart", "eV": {"r²SCAN+rVV10": -0.44, "HSE06-D3(BJ)": -0.53, "optB88-vdW": -0.47, "rev-vdW-DF2": -0.42}, "agreement": "The slab's 4 methods with dispersion agree on the sign, and span 0.11 eV, or 25% of r²SCAN+rVV10's value."}, {"quantity": "desorption energy of the by-product, which includes the surface's relaxation afterwards, with no barrier searched for", "eV": {"r²SCAN+rVV10": 0.31, "HSE06-D3(BJ)": 0.4, "optB88-vdW": 0.37, "rev-vdW-DF2": 0.28}, "agreement": "The slab's 4 methods with dispersion agree on the sign, and span 0.12 eV, or 39% of r²SCAN+rVV10's value."}], "states": [{"state": "the path's start", "is": "a minimum", "energy_eV": -0.34, "lengths_Å": {"Ge50–Cl83": 4.99, "P81–H74": 3.43, "Ge50–H74": 1.53, "P81–Cl83": 2.06}, "bonded_neighbours_Å": {"Ge50": "H74 1.53, Ge42 2.45, Ge47 2.45, Ge53 2.48", "H74": "Ge50 1.53", "P81": "Cl83 2.06, Cl84 2.07, Cl82 2.07", "Cl83": "P81 2.06"}, "loewdin_charges_e": {"Ge50": 0.1, "H74": -0.02, "P81": 0.75, "Cl83": -0.15, "mean of all atoms": 0.03}, "gap_eV": {"r²SCAN+rVV10": 1.39, "HSE06-D3(BJ)": 1.79}, "dipole_e_Å": 0.01}, {"state": "saddle 1", "is": "a saddle", "energy_eV": 0.81, "lengths_Å": {"Ge50–Cl83": 3.63, "P81–H74": 2.0, "Ge50–H74": 1.58, "P81–Cl83": 2.19}, "angles_deg": {"H74–Ge50–Cl83": 35, "P81–Cl83–Ge50": 70, "Ge50–H74–P81": 164, "Cl83–P81–H74": 73}, "imaginary_wavenumber_per_cm": 211, "bonded_neighbours_Å": {"Ge50": "H74 1.58, Ge47 2.43, Ge42 2.44, Ge53 2.49", "H74": "Ge50 1.58", "P81": "Cl82 2.05, Cl83 2.19, Cl84 2.22", "Cl83": "P81 2.19"}, "loewdin_charges_e": {"Ge50": 0.17, "H74": -0.07, "P81": 0.74, "Cl83": -0.26, "mean of all atoms": 0.03}, "gap_eV": {"r²SCAN+rVV10": 0.61, "HSE06-D3(BJ)": 1.0}, "dipole_e_Å": -0.23}, {"state": "intermediate 1", "is": "a minimum", "energy_eV": 0.43, "lengths_Å": {"Ge50–Cl83": 3.81, "P81–H74": 1.51, "Ge50–H74": 1.77, "P81–Cl83": 2.2}}, {"state": "saddle 2", "is": "a saddle", "energy_eV": 0.49, "lengths_Å": {"Ge50–Cl83": 3.13, "P81–H74": 1.49, "Ge50–H74": 1.8, "P81–Cl83": 2.49}, "angles_deg": {"H74–Ge50–Cl83": 57, "P81–Cl83–Ge50": 68, "Ge50–H74–P81": 150, "Cl83–P81–H74": 78}, "imaginary_wavenumber_per_cm": 63, "bonded_neighbours_Å": {"Ge50": "H74 1.80, Ge42 2.43, Ge47 2.45, Ge53 2.49", "H74": "P81 1.49, Ge50 1.80", "P81": "H74 1.49, Cl82 2.07, Cl84 2.22, Cl83 2.49", "Cl83": "P81 2.49"}, "loewdin_charges_e": {"Ge50": 0.28, "H74": -0.03, "P81": 0.71, "Cl83": -0.48, "mean of all atoms": 0.03}, "gap_eV": {"r²SCAN+rVV10": 1.0, "HSE06-D3(BJ)": 1.39}, "dipole_e_Å": -0.53}, {"state": "the path's end", "is": "a minimum", "energy_eV": -0.75, "lengths_Å": {"Ge50–Cl83": 2.2, "P81–H74": 1.43, "Ge50–H74": 4.84, "P81–Cl83": 4.34}, "bonded_neighbours_Å": {"Ge50": "Cl83 2.20, Ge47 2.45, Ge42 2.45, Ge53 2.51", "H74": "P81 1.43", "P81": "H74 1.43, Cl82 2.06, Cl84 2.07", "Cl83": "Ge50 2.20"}, "loewdin_charges_e": {"Ge50": 0.31, "H74": 0.03, "P81": 0.58, "Cl83": -0.27, "mean of all atoms": 0.03}, "gap_eV": {"r²SCAN+rVV10": 1.4, "HSE06-D3(BJ)": 1.8}, "dipole_e_Å": -0.33}, {"state": "the surface after the step", "is": "a minimum", "lengths_Å": {"Ge50–Cl83": 2.19}, "bonded_neighbours_Å": {"Ge50": "Cl83 2.19, Ge47 2.45, Ge42 2.45, Ge53 2.51", "Cl83": "Ge50 2.19"}, "loewdin_charges_e": {"Ge50": 0.31, "Cl83": -0.27, "mean of all atoms": 0.03}, "gap_eV": {"r²SCAN+rVV10": 1.4, "HSE06-D3(BJ)": 1.79}, "band_edges_from_the_vacuum_eV": {"r²SCAN+rVV10": {"highest_filled": -5.23, "lowest_empty": -3.83}, "HSE06-D3(BJ)": {"highest_filled": -5.42, "lowest_empty": -3.63}}, "dipole_e_Å": -0.23}, {"state": "the leaving gas", "is": "a molecule of PHCl₂", "lengths_Å": {"P81–H74": 1.42}, "bonded_neighbours_Å": {"H74": "P81 1.42", "P81": "H74 1.42, Cl84 2.06, Cl82 2.06"}, "loewdin_charges_e": {"H74": 0.05, "P81": 0.58, "mean of all atoms": 0.07}, "homo_lumo_gap_eV": {"r²SCAN+rVV10": 4.78, "HSE06-D3(BJ)": 5.66}}], "vibrations_at_its_top": {"method": "r²SCAN+rVV10, harmonic, with imaginary wavenumbers written as negative", "moving_atoms": "HCl3P", "zero_point_energy_less_the_reactants_eV": -0.02, "wavenumbers_per_cm": [1636, 828, 598, 486, 339, 320, 185, 153, 106, 87, 59, 53, 34, 23, -208]}, "positions_Å": {"saddle 1": "Ge42 7.13 6.97 14.01; Ge47 10.00 9.84 13.99; Ge50 9.05 7.93 15.15; Ge53 10.81 6.16 15.25; H74 8.66 8.35 16.62; P81 7.63 8.83 18.27; Cl82 5.91 8.57 17.18; Cl83 8.20 6.72 18.46; Cl84 8.29 10.73 17.32", "the surface after the step": "Ge42 7.12 6.98 13.99; Ge47 9.99 9.84 13.99; Ge50 9.03 7.94 15.19; Ge53 10.80 6.17 15.26; Cl83 8.48 8.49 17.24"}}, {"sort": "scission of its P–Cl bond", "equation": "PCl₃ → PCl₂* + Cl*", "outcome": "All the structures that it had calculated, on any proposed path, were then linked to their near neighbours. The top that is given is the highest structure on the lowest such chain from the whole molecule to a product of this sort, perhaps at another site. That product lies at about -0.4 eV in r²SCAN+rVV10, and the one given on the surface is another form, the way to which wasn't searched for. Any doubts or notes on a saddle or a path are the first search's.", "doubts": ["Its top is the highest structure on the lowest way through all that DFT's search calculated, and may be no true saddle.", "Some of these results are doubtful; see the notes after them."], "values": [{"quantity": "barrier, from the bound molecule to the approximate top", "eV": {"r²SCAN+rVV10": 1.37, "HSE06-D3(BJ)": 1.4, "optB88-vdW": 1.25, "rev-vdW-DF2": 1.24}, "agreement": "The slab's 4 methods with dispersion span 0.16 eV, or 12% of r²SCAN+rVV10's value."}, {"quantity": "energy of the approximate top, from the reactants apart", "eV": {"r²SCAN+rVV10": 1.03, "HSE06-D3(BJ)": 0.93, "optB88-vdW": 0.84, "rev-vdW-DF2": 0.95}, "agreement": "The slab's 4 methods with dispersion agree on the sign, and span 0.19 eV, or 18% of r²SCAN+rVV10's value."}, {"quantity": "reaction energy with all the products on the surface, from the reactants apart", "eV": {"r²SCAN+rVV10": -0.73, "HSE06-D3(BJ)": -0.94, "optB88-vdW": -0.85, "rev-vdW-DF2": -0.67}, "agreement": "The slab's 4 methods with dispersion agree on the sign, and span 0.27 eV, or 37% of r²SCAN+rVV10's value."}], "notes": ["In the potential, 1 of the 23 paths that were found reached the product with no saddle."], "states": [{"state": "the approximate top", "lengths_Å": {"P81–Ge51": 2.5, "Cl83–Ge56": 3.5, "P81–Cl83": 2.02, "Ge51–Ge56": 3.21}, "bonded_neighbours_Å": {"Ge51": "H75 1.57, Ge43 2.44, Ge44 2.44, P81 2.50", "Ge56": "H80 1.56, Ge41 2.45, Ge48 2.45", "P81": "Cl82 2.02, Cl83 2.02, Cl84 2.07, Ge51 2.50", "Cl83": "P81 2.02"}, "loewdin_charges_e": {"Ge51": 0.14, "Ge56": -0.12, "P81": 0.9, "Cl83": -0.09, "mean of all atoms": 0.03}, "gap_eV": {"r²SCAN+rVV10": 1.19, "HSE06-D3(BJ)": 1.6}, "dipole_e_Å": 0.14}, {"state": "the products together on the surface", "bonded_neighbours_Å": {"Ge51": "H75 1.55, P81 2.37, Ge44 2.44, Ge43 2.44", "Ge56": "H80 1.54, Cl83 2.20, Ge48 2.43, Ge41 2.43", "P81": "Cl82 2.08, Cl84 2.08, Ge51 2.37", "Cl83": "Ge56 2.20"}, "loewdin_charges_e": {"Ge51": 0.15, "Ge56": 0.38, "P81": 0.49, "Cl83": -0.27, "mean of all atoms": 0.03}, "gap_eV": {"r²SCAN+rVV10": 1.5, "HSE06-D3(BJ)": 1.9}, "dipole_e_Å": -0.29}], "notes_on_the_results": {"doubts": ["By intermediate 1, Ge44–H76 formed, and Ge44–Ge52 and Ge52–H76 parted too.", "At saddle 1 none of the step's own bonds is clearly forming or breaking: each is either well beyond a bond's length or little changed by the unstable mode, in which P81 moves most. So it's either a very loose saddle or that of another motion on the way, such as a group's turning. Values that rest on it are this path's, and a better path may lie lower.", "The single point of saddle 1 has a force of 0.21 eV/Å, where the run that made its structure had 0.03. That run had no spin, and the single point has moments."]}}], "other_sorts_that_were_searched": [{"sort": "exchange of its Cl with the face's Ge–H", "equation": "Ge–H* + PCl₃ → Ge–PCl₂* + HCl", "outcome": "The potential ranked it behind those above, so DFT didn't follow it."}, {"sort": "a reaction in which the face's Ge–Ge bond parts", "equation": "PCl₃ → PCl₂* + Cl*", "outcome": "A proposed pose had this reaction, but DFT found no way to it from the gas."}], "rates": {"about": "Rates are by transition-state theory, from each named method's energies on r²SCAN+rVV10's structures, with a value for each temperature. The spread is the range of the methods' logarithms. rev-vdW-DF2 and optB88-vdW are close kin, so their agreement shows little. Gases are ideal, with their translation, rigid rotation, symmetry number and spin. Calculated vibrations are r²SCAN+rVV10's harmonic ones, of the whole molecule and of the surface's light atoms that it engages. A small imaginary one counts as real, and any under 50 cm⁻¹ is raised to that. Every site is taken to cover 0.2 nm², to match the calculated one, to ignore its neighbours and to trap each molecule that strikes it while it's empty. Desorption follows from that by detailed balance. “At once” marks a constant over kT/h, about 10¹³ s⁻¹, where this theory fails and no spread is given. A reaction's rate is how fast an unreacted site is converted for good, if that were its only reaction. A product can fall back until its by-product leaves, or until a further step uses it up, which is assumed to take a second. Only the time that a site spends unreacted is counted, so a rate can exceed that step's. The rate includes the wait for a molecule, so it can't exceed the collisions, and methods that all reach that limit may still differ on the barrier. Tunnelling, other conformers and a weakly bound molecule's free gliding are left out, so the spread isn't the whole error. These are single steps on an ideal face, and not rates of growth.", "celsius": [150, 250, 350, 450], "gas_pressure_Pa": 10, "log10_collisions_with_a_site_per_second": [4.3, 4.3, 4.3, 4.2], "the_whole_molecule": {"vibrations": "calculated", "entropy_of_adsorption_J_per_mol_K_at_250_C_and_1_bar": -154, "desorption": {"log10_rate_constant_per_second": {"r²SCAN+rVV10": ["at once", "at once", "at once", "at once"], "rev-vdW-DF2": ["at once", "at once", "at once", "at once"], "optB88-vdW": [12.6, "at once", "at once", "at once"], "HSE06-D3(BJ)": [11.8, 12.7, "at once", "at once"], "ωB97M-V": [12.4, "at once", "at once", "at once"]}}, "log10_share_of_sites_taken_if_it_did_not_react": {"r²SCAN+rVV10": [-9.1, -9.7, -10.0, -10.3], "rev-vdW-DF2": [-9.7, -10.2, -10.5, -10.7], "optB88-vdW": [-8.2, -9.0, -9.5, -9.8], "HSE06-D3(BJ)": [-7.5, -8.4, -8.9, -9.3], "ωB97M-V": [-8.1, -8.9, -9.4, -9.7], "spread": [2.2, 1.8, 1.6, 1.4]}}, "reactions": [{"equation": "Ge–H* + PCl₃ → Ge–Cl* + PHCl₂", "vibrations": "calculated", "over_its_transition_state_from_the_bound_molecule": {"log10_prefactor_per_second_at_250_C": 12.8, "arrhenius_activation_energy_eV_at_250_C": {"r²SCAN+rVV10": 1.12, "rev-vdW-DF2": 0.96, "optB88-vdW": 0.94, "HSE06-D3(BJ)": 1.2}, "log10_rate_constant_per_second": {"r²SCAN+rVV10": [-0.6, 2.0, 3.7, 5.0], "rev-vdW-DF2": [1.4, 3.5, 5.0, 6.1], "optB88-vdW": [1.5, 3.7, 5.1, 6.2], "HSE06-D3(BJ)": [-1.6, 1.2, 3.0, 4.4], "spread": [3.1, 2.5, 2.1, 1.8]}}, "log10_reverse_rate_constant_per_second": {"r²SCAN+rVV10": [-5.9, -2.5, -0.1, 1.5], "rev-vdW-DF2": [-3.9, -0.9, 1.2, 2.7], "optB88-vdW": [-4.0, -1.0, 1.1, 2.6], "HSE06-D3(BJ)": [-7.4, -3.7, -1.2, 0.7], "spread": [3.5, 2.8, 2.4, 2.0]}, "desorption_of_its_by_product": {"log10_rate_constant_per_second": {"r²SCAN+rVV10": ["at once", "at once", "at once", "at once"], "rev-vdW-DF2": ["at once", "at once", "at once", "at once"], "optB88-vdW": [12.9, "at once", "at once", "at once"], "HSE06-D3(BJ)": [12.6, "at once", "at once", "at once"]}}, "log10_chance_that_a_colliding_molecule_reacts_before_it_leaves": {"r²SCAN+rVV10": [-14.0, -12.0, -10.6, -9.5], "rev-vdW-DF2": [-12.7, -10.9, -9.7, -8.8], "optB88-vdW": [-11.0, -9.6, -8.6, -7.8], "HSE06-D3(BJ)": [-13.4, -11.5, -10.1, -9.2], "spread": [3.0, 2.4, 2.0, 1.7]}, "log10_rate_per_site_per_second_if_it_were_the_only_reaction": {"r²SCAN+rVV10": [-9.7, -7.7, -6.3, -5.3], "rev-vdW-DF2": [-8.4, -6.6, -5.4, -4.6], "optB88-vdW": [-6.7, -5.3, -4.3, -3.6], "HSE06-D3(BJ)": [-9.0, -7.2, -5.9, -4.9], "spread": [3.0, 2.4, 2.0, 1.7]}}, {"equation": "PCl₃ → PCl₂* + Cl*", "note": "An approximate top stands in for its transition state, so its rate is rough.", "vibrations": "calculated", "over_its_transition_state_from_the_bound_molecule": {"log10_prefactor_per_second_at_250_C": 12.1, "log10_rate_constant_per_second": {"r²SCAN+rVV10": [-4.0, -1.0, 1.1, 2.7], "rev-vdW-DF2": [-2.5, 0.3, 2.2, 3.6], "optB88-vdW": [-2.7, 0.2, 2.1, 3.5], "HSE06-D3(BJ)": [-4.4, -1.2, 0.9, 2.5], "spread": [1.9, 1.5, 1.3, 1.1]}}, "log10_rate_per_site_per_second_if_it_were_the_only_reaction": {"r²SCAN+rVV10": [-13.1, -10.6, -8.9, -8.0], "rev-vdW-DF2": [-12.2, -9.9, -8.3, -8.2], "optB88-vdW": [-10.9, -8.8, -7.4, -7.0], "HSE06-D3(BJ)": [-11.9, -9.6, -8.0, -7.0], "spread": [2.2, 1.8, 1.5, 1.2]}}]}, "run_times": ["placing of the adsorbate's starts, by geometry alone: 2 s on 4 vCPUs (AMD EPYC).", "relaxations with a learned potential, and not DFT, 2 runs (84 atoms): 1 to 24 s each on one shared H100.", "anneals by molecular dynamics, and relaxations with a learned potential, and not DFT, 4 runs (80 to 84 atoms): 30 to 70 s each on one shared H100.", "search for poses with the learned potential PET-MAD-S 1.6.0 and D3 (84 atoms): 543 s on 16 vCPUs (AMD EPYC).", "r²SCAN+rVV10 relaxation, with the learned potential PET-MAD choosing the steps, 16 runs (80 to 84 atoms): 54 to 559 s each on 16 vCPUs (AMD EPYC, Intel Xeon).", "r²SCAN+rVV10 single point, with a search for lower electronic states, 22 runs (80 to 84 atoms): 95 to 1,505 s each on 16 vCPUs (AMD EPYC, Intel Xeon).", "r²SCAN+rVV10 relaxation of a molecule in the DFT code, with the learned potential PET-MAD choosing the steps, 2 runs (4 atoms): 36 to 43 s each on 8 vCPUs (Intel Xeon).", "r²SCAN+rVV10 single point of a molecule in the DFT code, with a search for lower electronic states, 2 runs (4 atoms): 17 to 24 s each on 8 vCPUs (AMD EPYC, Intel Xeon).", "search for the step's paths with the learned potential PET-MAD and D3(BJ), 3 runs (84 atoms): 2,107 to 4,724 s each on 16 vCPUs (AMD EPYC).", "first guesses at the step's saddles with the learned potential PET-MAD and D3(BJ), 3 runs (84 atoms): 201 to 296 s each on 16 vCPUs (AMD EPYC).", "searches for saddles and their ends with a learned potential, and not DFT, 9 runs (84 atoms): 12 to 452 s each on one shared H100.", "turning groups about their bonds, with no energies, 3 runs: 2 to 3 s each on 4 vCPUs (AMD EPYC).", "checks of the proposed structures with the learned potential PET-MAD and D3(BJ), 3 runs (84 atoms): 82 to 254 s each on 8 vCPUs (AMD EPYC, Intel Xeon).", "r²SCAN+rVV10 search for saddles and their ends in the DFT code, with the learned potential PET-MAD choosing the steps, 4 runs (84 atoms): 2,498 to 15,970 s each on 32 vCPUs (AMD EPYC, Intel Xeon).", "rev-vdW-DF2 single point of a molecule in the DFT code, with a search for lower electronic states, 2 runs (4 atoms): 14 to 37 s each on 8 vCPUs (AMD EPYC, Intel Xeon).", "optB88-vdW single point of a molecule in the DFT code, with a search for lower electronic states, 2 runs (4 atoms): 14 to 37 s each on 8 vCPUs (AMD EPYC, Intel Xeon).", "HSE06-D3(BJ) single point of a molecule in the DFT code, with a search for lower electronic states, 2 runs (4 atoms): 15 to 50 s each on 8 vCPUs (AMD EPYC, Intel Xeon).", "rev-vdW-DF2 single point, with a search for lower electronic states, 5 runs (80 to 84 atoms): 79 to 280 s each on 16 vCPUs (AMD EPYC, Intel Xeon).", "optB88-vdW single point, with a search for lower electronic states, 5 runs (80 to 84 atoms): 90 to 355 s each on 16 vCPUs (AMD EPYC, Intel Xeon).", "HSE06-D3(BJ) single point, with a search for lower electronic states, 5 runs (80 to 84 atoms): 657 to 878 s each on 16 vCPUs (AMD EPYC, Intel Xeon).", "rev-vdW-DF2 single points on 4 structures in the DFT code, with a search for lower electronic states (84 atoms): 384 s on 16 vCPUs (AMD EPYC).", "optB88-vdW single points on 4 structures in the DFT code, with a search for lower electronic states (84 atoms): 497 s on 16 vCPUs (AMD EPYC).", "HSE06-D3(BJ) single points on 4 structures in the DFT code, with a search for lower electronic states (84 atoms): 1,947 s on 32 vCPUs (AMD EPYC).", "rev-vdW-DF2 single points on 5 structures in the DFT code, with a search for lower electronic states (84 atoms): 845 s on 16 vCPUs (Intel Xeon).", "optB88-vdW single points on 5 structures in the DFT code, with a search for lower electronic states (84 atoms): 429 s on 16 vCPUs (AMD EPYC).", "HSE06-D3(BJ) single points on 5 structures in the DFT code, with a search for lower electronic states (84 atoms): 5,007 s on 16 vCPUs (Intel Xeon).", "ωB97M-V single point of a molecule in the DFT code, with a search for lower electronic states (4 atoms): 38 s on 8 vCPUs (AMD EPYC).", "ωB97M-V single point, with a search for lower electronic states, 4 runs (80 to 84 atoms): 2,250 to 3,092 s each on 16 vCPUs (AMD EPYC).", "r²SCAN+rVV10 force constants by finite differences in the DFT code, 8 runs (80 to 84 atoms): 180 to 1,820 s each on 16 vCPUs (AMD EPYC, Intel Xeon).", "r²SCAN+rVV10 force constants by finite differences in the DFT code, 2 runs (4 atoms): 81 to 127 s each on 8 vCPUs (AMD EPYC, Intel Xeon)."]}